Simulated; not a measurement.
{"formula": "Cs4RbReO6", "space_group": "C2/m", "property": "refractive index and optical absorption", "method": {"name": "r²SCAN by independent particles, moved to HSE06's gap, without excitons, local fields, phonons or spin–orbit coupling", "program": "dft", "known_error": "In our tests on 54 crystals with direct gaps over 1.2 eV, it missed the refractive index measured below the gap by 3% on average, while Abbe numbers were about a quarter too high, and absorption near the edge was often only half the measured."}, "notes": ["If p, d or f levels of Re form a band edge, spin–orbit coupling mixes them, which can brighten a weak or forbidden transition, though not one that parity forbids.", "The onsets share the error of HSE06's gap. In our tests on 25 oxides of early transition metals to which it gave 2 to 4 eV, HSE06 missed the measured gap, mostly an edge of absorption, by 0.4 eV on average, and was usually too wide.", "The remaining notes are on the crystal's structure and ground state.", "The gap in r²SCAN is typically 20 to 30% too narrow, by our tests."], "structure": {"cell": {"a": 6.897, "b": 12.053, "c": 6.65, "beta": 111.91}, "sites": [["Cs", "4g", 0, 0.3353, 0], ["Cs", "4h", 0, 0.1669, 0.5], ["Rb", "2a", 0, 0, 0], ["Re", "2d", 0, 0.5, 0.5], ["O", "4i", 0.337, 0, 0.6764], ["O", "8j", 0.1758, 0.3892, 0.6801]], "relaxed_in": "r²SCAN", "starting_structure": "a calculated one from the Open Quantum Materials Database"}, "values": {"refractive_index_at_long_wavelengths": 1.98, "electronic_permittivity": 3.9, "refractive_index_at_589_nm": 2.05, "refractive_index_at_589_nm_by_polarisation": {"at 11° from a": 2.04, "along b": 2.05, "at 11° from c": 2.07}, "birefringence_at_long_wavelengths": 0.026, "birefringence_at_589_nm": 0.031, "abbe_number": 16, "onset_of_direct_absorption_at_1_per_μm_eV": 3.92, "onset_above_band_gap_eV": 0.36, "onset_of_direct_absorption_at_10_per_μm_eV": 4.14, "direct_absorption_at_589_nm_per_μm": 0, "efficiency_of_an_ideal_solar_cell_0.5_μm_thick_by_direct_absorption_percent": 0.1}, "ground_state": {"method": "r²SCAN", "program": "dft", "energy_above_hull_meV_per_atom": 5, "magnetic_order": "none"}, "notes_on_the_results": {"notes": ["Every transition is moved up by 0.91 eV, which makes the least direct gap 3.63 eV, as in HSE06. The band gap in HSE06 is 3.56 eV, and without phonons nothing is absorbed between the two.", "The transition across r²SCAN's least direct gap, at Γ, is forbidden or nearly so: its Kane energy 2|p|²/m is under 0.01 eV. The first transition at that point whose mean Kane energy is 1 eV or more lies 1.04 eV higher.", "The polarisations' onsets lie close together: their spread, from where one reaches 1 per μm to where all do, is 0.08 eV.", "Up to 11 eV, the mean ε₂, smoothed by 0.1 eV, has peaks of 10 at 4.7 eV, 2.6 at 6.2 eV and 2.5 at 8.5 eV."]}, "run_times": {"this_property": ["HSE06 single point with band energies (12 atoms, 36 k-points, bands at 4 k-points): 24 s on 16 vCPUs (Intel Xeon).", "r²SCAN single point with independent-particle optics (12 atoms, 80 k-points, 102 bands, k·p interpolation between the k-points): 87 s on 4 vCPUs (Intel Xeon).", "r²SCAN single point with independent-particle optics (12 atoms, 80 k-points, 1 k-point for the optics, 28 empty bands): 27 s on 4 vCPUs (Intel Xeon).", "Together these used 14 vCPU-minutes."]}}